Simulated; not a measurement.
{"formula": "Sc6Mg2O", "space_group": "Fm-3m", "property": "electron–phonon coupling and superconductivity", "method": {"name": "An attempt at harmonic phonons and their coupling to the electrons by linear response in r²SCAN, without spin–orbit coupling, and then at the isotropic Eliashberg equations, with an assumed μ* of 0.13, the conventional value (arXiv:cond-mat/9604124), which we take at the phonons' root mean square energy", "program": "dft", "known_error": "In our tests on 39 superconductors it gave 0.3 to 5.5 times the measured transition temperature, and typically 1.3 times, on 20 its λ was typically 1.5 times the value inferred from experiment, and a few metals that hardly superconduct, or don't, got transitions of up to 12 K."}, "notes": ["The DFT code relaxed the crystal again in r²SCAN, where its volume is the same. Linear response gave its harmonic phonons and their coupling to the electrons, on a mesh that stands for a supercell 13 Å wide. The electrons' smearing of 0.4 eV, with which the phonons were calculated, can hide a weak charge-density wave. For the sums over the Fermi surface, the phonons and their coupling were interpolated onto a much denser mesh.", "Spin fluctuations are left out, and if they are strong here they would lower the transition, or remove it."], "caution": "Some of these results are doubtful; see the notes after them.", "values": {"electron_phonon_coupling_lambda": null, "superconducting_temperature_K": null}, "structure": {"cell": {"a": 9.096}, "sites": [["Sc", "24e", 0.245, 0, 0], ["Mg", "8c", 0.25, 0.25, 0.25], ["O", "4a", 0, 0, 0]], "relaxed_in": "r²SCAN", "starting_structure": "a calculated one from the Alexandria database"}, "ground_state": {"method": "r²SCAN", "program": "dft", "energy_above_hull_meV_per_atom": 52, "magnetic_order": "ferromagnetic", "kind_of_order_is_decided_in_this_method": false}, "notes_on_the_results": {"notes": ["No value is given. The ground state has moments, which a run in PBEsol didn't keep, and this calculation is of the crystal without them.", "The run's numbers follow all the same. They may be far off.", "Coupling: λ = 0.46, with 1.04 states per eV per atom at r²SCAN's Fermi level. The density of states is averaged over much less than 0.1 eV, and a mean over that range differs from it. The phonons that couple have a logarithmic mean of 21.6 meV and a root mean square of 25.3 meV, so λ⟨ω²⟩ = 294 meV². That product goes inversely as the mass of the atoms that move, so it weighs light atoms most, and compares the strength of scattering only between crystals of like masses. The highest phonon is 44.7 meV.", "Phonons under 20.5 meV give half of λ. By wavevector, the 44% of the zone that couples most strongly gives half. The three lowest of the 27 branches give 11%. By the atoms that move, Sc gives 0.36, Mg gives 0.05 and O gives 0.06.", "Transition: the isotropic Eliashberg equations give 1.0 K with an assumed repulsion of μ* = 0.13 at the phonons' root mean square energy, 2.0 K with 0.10 and 0.46 K with 0.16. McMillan's formula gives 1.2 K, and Allen and Dynes's 1.2 K.", "The anisotropic equations, which let the gap vary over the Fermi surface as it can in a clean crystal, and follow the density of states away from the Fermi level, give 1.5 K. At a quarter of that temperature, the middle 90% of the states at the Fermi level have gaps of 0.12 to 0.30 meV, a spread of 81% of their mean.", "The coupling makes the electrons 1 + λ = 1.46 times as heavy, and with that their heat capacity over the temperature is γ = 32.34 mJ/(mol K²) per formula unit. The bands alone give a plasma energy of E = 2.7 eV and a Fermi speed of v = 0.24 × 10⁶ m/s, in the mean over directions. Without defects, the London penetration depth is then ħc√(1 + λ)/E = 87 nm. Mitrović's fit gives a superconducting gap of Δ = 0.157 meV for the isotropic transition, and so a coherence length of ħv/(πΔ(1 + λ)) = 219 nm.", "With an eighth of the points on the mesh for the Fermi surface, λ comes out within 1%, and the transition within 0.1 K. The full mesh's density of states is within 3% of the converged one. The phonons' own mesh wasn't refined.", "The remaining notes are on the crystal's structure and ground state.", "The magnetic order is undecided, since the lowest states are too close to rank with confidence. DFT often gives a metal weak moments that the real one lacks, so this one's may not be real."]}, "run_times": {"this_property": ["r²SCAN single point, 2 runs (9 atoms): 4 s (4×4×4 k-mesh) and 8 s (8×8×8 k-mesh) on 4 vCPUs (Intel Xeon).", "r²SCAN relaxation (9 atoms, 6×6×6 k-mesh, 2 steps): 8 s on 4 vCPUs (Intel Xeon).", "r²SCAN DFPT electron–phonon coupling with its ground state, Boltzmann resistivity and Eliashberg equations (9 atoms, 6×6×6 k-mesh, 2×2×2 q-mesh, 16×16×16 fine k- and q-mesh): 8.9 min on 16 vCPUs (AMD EPYC).", "Together these used 2.4 vCPU-hours."]}}